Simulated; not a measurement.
{"material": "amorphous SiO₂/largely crystalline HfO₂ with an oxide layer of 75% Ac and 25% Sr", "family": "dipole layers between amorphous silica and largely crystalline hafnia", "design": {"dopant": "Ac", "codopant": "Sr", "share": 25}, "added_cations_1e14_per_cm2": {"Ac": 5.44, "Sr": 1.81}, "method": "Learned potentials made this structure. NEP89 quenched the two films, and PET-MAD relaxed them, and then, with every mass set to 25 u, melted the middle of the stack at 5000 K, held it at 3200 K for 4.5 ps, cooled it to 1400 K in 9 ps and then to 100 K, and relaxed it. r²SCAN at 500 eV (PAW, Γ point, dipole correction) then relaxed it for up to 12 steps, towards 0.12 eV/Å. Atoms tagged 0 stayed where the potentials put them, and those tagged 2 moved as one body. The undoped stacks' and crystalline oxides' values were calculated beforehand in the DFT code, with the same PAW files. A threshold shift is the vacuum step of a blank, which is the same stack with a layer of HfO₂, less this stack's.", "check_against_measurements": "This method missed its check: for six elements, differences between mean shifts were 0.32 V off, where 0.25 was allowed and predicting no change gives 0.44. That supports a large change's direction, and not its size. The other quantities are unchecked. No measured shift was compared for Ac. Measured with Sr alone, in other stacks: the most negative of five caps of unknown dose (Kirsch et al., Applied Physics Letters, 2008), whose shifts were 0.25 to 0.6 V in size (Sivasubramani et al., VLSI Symposium 2007).", "limits": "There is no silicon channel, gate metal or fixed charge, and the layer was put at the interface by hand. The potentials have no explicit long-range electrostatics. PET-MAD's energies favour large dipoles more than r²SCAN's do, so it probably exaggerates differences between layers. The slab's free faces can set its gap. The melt's height is fixed by an assumed volume for each oxide, which the added thickness mostly repeats.", "note": "This is one small glass. Its step scatters from glass to glass by 0.6 to 1.2 V, depending on the layer, so only the mean of many is a prediction. A state's shares are as the DFT code divides it among the atoms, and another division would give other shares.", "zero_of_the_shifts": "The blank only adds HfO₂ to HfO₂, which should shift nothing, yet its vacuum step lies 0.26 ± 0.05 V from that of the stack with no layer, for an unknown cause. So the zero of these shifts is unsure by about that much, and those from the blank were mostly more negative than the measured ones.", "threshold_shift_of_all_cells_V": {"mean": -0.721, "standard_error": 0.079, "cells": 128, "mean_from_the_stack_with_no_layer": -0.456}, "r2SCAN": {"vacuum_step_hafnia_less_silica_eV": -2.798, "slab_gap_eV": 3.115, "highest_filled_state_shares": {"Si": 0.02, "O": 0.92, "Hf": 0.0, "Sr": 0.01, "Ac": 0.05}, "lowest_empty_state_shares": {"Si": 0.0, "O": 0.4, "Hf": 0.6, "Sr": 0.0, "Ac": 0.0}, "threshold_shift_V": 1.014, "largest_force_left_eV_per_angstrom": 0.094, "dopants": {"Ac": {"effective_coordination_number": 5.51, "oxygen_bond_angstrom": 2.522, "share_of_its_oxygens_on_Si": 0.52, "share_of_its_oxygens_on_Hf": 0.48}, "Sr": {"effective_coordination_number": 4.61, "oxygen_bond_angstrom": 2.472, "share_of_its_oxygens_on_Si": 0.44, "share_of_its_oxygens_on_Hf": 0.44}}, "Si_O_Si_bridges": 41, "oxygens_on_one_Si": 14, "O_O_bonds": 0}, "structure_from_the_learned_potentials": {"cell_angstrom": [10.5, 10.5, 30.0], "elements": "Si Si Si O O Si O Si O O O O O Si O Si O Si O O O Si O O Si O O O O O Si Si Si O Si Si O Si O O O O Si O Si O O O O O Si Si O O O Si Si O O O Si O O Si O O O O O O O O O O Hf O Hf Hf Hf O O Hf O O O O O O Hf Hf O Hf Hf O O Hf Hf O O Hf Hf Hf O O O Hf O Hf O Hf Hf O O O O O Hf O O Hf O O O O O O O O O O Hf O O O O O Hf O O Hf O O O Hf O O Sr O O Ac O O Ac Sr O Ac Ac O Ac O Ac O O", "tags": "0111111110000101010111011111001000110011111001111100000000010000100101112111222211211221122121221212212121112212111211221111212112112221212222211111111111111111111", "positions_angstrom": [[6.223, 4.49, 6.661], [6.0, 4.261, 9.756], [8.475, 2.68, 10.504], [6.209, 3.825, 14.674], [0.651, 4.275, 17.388], [1.449, 5.619, 10.775], [1.065, 5.001, 9.327], [1.724, 4.128, 16.118], [0.29, 5.491, 11.83], [4.187, 0.811, 6.01], [7.568, 8.087, 6.112], [6.368, 3.982, 8.189], [7.666, 4.291, 5.913], [7.142, 7.513, 12.82], [9.73, 7.758, 7.593], [7.192, 5.113, 14.58], [4.166, 2.169, 8.204], [5.404, 2.653, 13.889], [9.373, 4.705, 7.847], [8.675, 1.901, 11.915], [2.577, 2.165, 11.494], [3.148, 0.627, 11.606], [4.89, 8.663, 6.465], [9.77, 7.156, 16.195], [7.406, 0.955, 12.339], [2.79, 4.893, 11.424], [6.166, 1.935, 12.655], [4.675, 8.113, 10.68], [3.679, 10.112, 8.304], [10.27, 10.38, 7.321], [7.498, 0.172, 9.409], [9.988, 9.17, 8.334], [6.169, 7.696, 6.921], [6.127, 0.39, 8.486], [5.962, 7.411, 10.065], [3.573, 3.486, 11.597], [9.416, 6.224, 5.563], [9.2, 7.764, 6.058], [9.864, 3.388, 10.243], [4.751, 3.478, 10.48], [5.85, 8.274, 13.51], [10.338, 8.685, 11.344], [1.166, 8.692, 10.51], [8.571, 9.499, 9.012], [10.389, 3.931, 8.86], [7.157, 7.59, 11.193], [8.245, 1.616, 9.309], [7.296, 3.761, 10.594], [1.942, 7.228, 10.69], [7.121, 0.031, 11.018], [9.216, 4.729, 6.217], [3.746, 9.859, 6.684], [6.428, 7.874, 8.544], [5.076, 3.48, 6.055], [2.205, 9.547, 6.143], [0.645, 10.102, 5.987], [0.906, 2.618, 6.318], [0.977, 9.071, 8.955], [0.717, 1.18, 5.515], [6.984, 5.893, 13.174], [3.995, 2.358, 6.584], [5.842, 6.102, 6.622], [2.51, 2.918, 6.192], [4.596, 0.791, 8.967], [4.391, 0.684, 10.559], [0.59, 2.769, 7.938], [10.373, 3.712, 5.641], [2.171, 9.862, 11.159], [10.183, 8.895, 5.292], [5.696, 5.809, 9.955], [3.464, 0.179, 13.13], [4.13, 3.371, 13.147], [9.749, 4.695, 22.886], [1.794, 5.547, 15.383], [8.226, 6.703, 17.164], [9.61, 6.32, 19.016], [1.0, 0.56, 23.179], [6.249, 8.468, 24.276], [2.745, 3.222, 24.278], [6.249, 9.942, 22.886], [7.634, 2.965, 20.081], [9.584, 1.987, 20.6], [6.248, 1.97, 22.693], [4.423, 0.645, 21.049], [7.394, 8.534, 17.437], [4.497, 1.925, 24.651], [0.998, 1.93, 24.651], [8.488, 8.012, 13.56], [6.217, 1.613, 20.594], [9.748, 3.224, 24.278], [2.75, 9.945, 22.892], [9.741, 7.72, 20.552], [6.245, 3.221, 24.277], [1.016, 1.132, 20.836], [0.998, 7.178, 24.651], [9.752, 8.473, 24.28], [4.296, 10.031, 18.783], [2.749, 1.972, 22.692], [4.711, 8.484, 20.059], [4.498, 0.558, 23.177], [4.496, 5.807, 23.171], [8.155, 10.053, 18.537], [6.252, 7.219, 22.689], [4.428, 6.12, 20.97], [7.994, 1.926, 24.649], [0.997, 10.256, 18.996], [9.996, 3.869, 20.091], [2.953, 2.101, 20.573], [7.999, 7.176, 24.644], [0.998, 5.812, 23.175], [6.242, 7.286, 20.591], [0.994, 4.372, 24.704], [8.066, 0.684, 21.057], [2.346, 3.782, 19.76], [2.487, 6.321, 18.778], [4.497, 4.367, 24.699], [0.914, 5.058, 19.241], [1.0, 6.196, 20.982], [9.754, 1.975, 22.694], [2.749, 8.471, 24.278], [9.906, 8.973, 18.8], [8.232, 4.537, 17.603], [9.737, 1.073, 18.843], [7.839, 8.54, 20.257], [7.997, 4.368, 24.7], [1.023, 2.859, 15.315], [9.751, 9.945, 22.891], [4.368, 9.904, 16.832], [8.701, 4.523, 14.746], [6.248, 4.692, 22.886], [2.707, 7.52, 20.477], [6.237, 0.316, 19.033], [4.5, 7.174, 24.644], [2.747, 7.222, 22.691], [9.759, 7.224, 22.692], [4.822, 2.961, 20.007], [7.997, 5.807, 23.173], [0.993, 8.761, 20.754], [2.745, 4.695, 22.889], [7.998, 0.557, 23.178], [4.5, 9.615, 24.703], [7.997, 9.617, 24.703], [1.001, 9.621, 24.708], [8.172, 4.788, 19.568], [1.482, 8.275, 14.116], [3.154, 3.56, 16.687], [10.147, 9.84, 13.26], [2.879, 1.008, 18.874], [6.534, 6.021, 19.005], [10.345, 6.339, 13.88], [7.884, 0.252, 13.687], [5.121, 1.544, 15.025], [6.473, 9.834, 15.408], [1.55, 7.874, 16.591], [6.875, 6.154, 15.798], [2.829, 1.113, 15.684], [3.554, 8.081, 12.7], [1.194, 10.379, 17.007], [9.218, 2.739, 16.347], [8.05, 0.601, 16.816], [4.376, 4.743, 18.505], [8.033, 6.084, 21.126], [2.57, 8.898, 18.859]]}, "structure_after_r2SCAN": {"cell_angstrom": [10.5, 10.5, 30.0], "elements": "Si Si Si O O Si O Si O O O O O Si O Si O Si O O O Si O O Si O O O O O Si Si Si O Si Si O Si O O O O Si O Si O O O O O Si Si O O O Si Si O O O Si O O Si O O O O O O O O O O Hf O Hf Hf Hf O O Hf O O O O O O Hf Hf O Hf Hf O O Hf Hf O O Hf Hf Hf O O O Hf O Hf O Hf Hf O O O O O Hf O O Hf O O O O O O O O O O Hf O O O O O Hf O O Hf O O O Hf O O Sr O O Ac O O Ac Sr O Ac Ac O Ac O Ac O O", "tags": "0111111110000101010111011111001000110011111001111100000000010000100101112111222211211221122121221212212121112212111211221111212112112221212222211111111111111111111", "positions_angstrom": [[6.223, 4.49, 6.661], [5.99, 4.266, 9.75], [8.463, 2.695, 10.496], [6.23, 3.755, 14.605], [0.594, 4.177, 17.328], [1.475, 5.606, 10.714], [1.1, 4.977, 9.273], [1.66, 4.034, 16.042], [0.294, 5.482, 11.736], [4.187, 0.811, 6.01], [7.568, 8.087, 6.112], [6.368, 3.982, 8.189], [7.666, 4.291, 5.913], [7.15, 7.434, 12.757], [9.73, 7.758, 7.593], [7.198, 5.049, 14.504], [4.166, 2.169, 8.204], [5.38, 2.599, 13.849], [9.373, 4.705, 7.847], [8.652, 1.921, 11.91], [2.568, 2.144, 11.446], [3.139, 0.603, 11.57], [4.89, 8.663, 6.465], [9.738, 7.099, 16.157], [7.408, 0.946, 12.323], [2.798, 4.879, 11.403], [6.13, 1.882, 12.613], [4.69, 8.136, 10.647], [3.679, 10.112, 8.304], [10.27, 10.38, 7.321], [7.498, 0.173, 9.403], [9.988, 9.17, 8.334], [6.169, 7.696, 6.921], [6.127, 0.39, 8.486], [5.96, 7.401, 10.045], [3.566, 3.461, 11.567], [9.416, 6.224, 5.563], [9.2, 7.764, 6.058], [9.86, 3.392, 10.24], [4.753, 3.458, 10.465], [5.827, 8.133, 13.441], [10.358, 8.614, 11.332], [1.179, 8.661, 10.49], [8.571, 9.499, 9.012], [10.389, 3.931, 8.86], [7.184, 7.552, 11.14], [8.238, 1.62, 9.31], [7.291, 3.78, 10.586], [1.973, 7.205, 10.619], [7.14, 0.008, 11.012], [9.216, 4.729, 6.217], [3.746, 9.859, 6.684], [6.428, 7.874, 8.544], [5.076, 3.48, 6.055], [2.205, 9.547, 6.143], [0.645, 10.102, 5.987], [0.906, 2.618, 6.318], [0.977, 9.071, 8.955], [0.717, 1.18, 5.515], [7.062, 5.803, 13.077], [3.995, 2.358, 6.584], [5.842, 6.102, 6.622], [2.51, 2.918, 6.192], [4.596, 0.791, 8.967], [4.402, 0.678, 10.555], [0.59, 2.769, 7.938], [10.373, 3.712, 5.641], [2.173, 9.838, 11.126], [10.183, 8.895, 5.292], [5.653, 5.805, 9.949], [3.437, 0.16, 13.095], [4.11, 3.344, 13.124], [9.635, 4.702, 22.799], [1.756, 5.474, 15.349], [8.177, 6.612, 17.062], [9.516, 6.272, 18.941], [0.886, 0.567, 23.092], [6.135, 8.476, 24.189], [2.631, 3.229, 24.192], [6.135, 9.95, 22.8], [7.529, 2.924, 20.016], [9.472, 1.952, 20.499], [6.134, 1.977, 22.607], [4.322, 0.619, 20.999], [7.318, 8.426, 17.394], [4.383, 1.932, 24.564], [0.884, 1.938, 24.565], [8.454, 7.982, 13.535], [6.103, 1.563, 20.485], [9.634, 3.231, 24.192], [2.636, 9.952, 22.806], [9.653, 7.684, 20.457], [6.131, 3.228, 24.191], [0.902, 1.093, 20.779], [0.885, 7.186, 24.565], [9.638, 8.48, 24.194], [4.184, 9.96, 18.644], [2.635, 1.98, 22.606], [4.612, 8.422, 19.926], [4.384, 0.566, 23.091], [4.382, 5.814, 23.085], [8.041, 9.97, 18.441], [6.138, 7.226, 22.602], [4.327, 6.105, 20.924], [7.88, 1.933, 24.563], [0.892, 10.233, 18.872], [9.893, 3.832, 20.031], [2.843, 2.05, 20.465], [7.885, 7.183, 24.558], [0.884, 5.819, 23.089], [6.144, 7.244, 20.488], [0.88, 4.38, 24.618], [7.952, 0.66, 20.994], [2.234, 3.744, 19.71], [2.385, 6.271, 18.696], [4.383, 4.374, 24.613], [0.811, 5.004, 19.15], [0.894, 6.155, 20.908], [9.64, 1.982, 22.608], [2.635, 8.478, 24.192], [9.806, 8.936, 18.761], [8.164, 4.476, 17.541], [9.629, 1.042, 18.758], [7.735, 8.501, 20.227], [7.883, 4.375, 24.614], [0.954, 2.786, 15.222], [9.637, 9.952, 22.805], [4.261, 9.765, 16.725], [8.704, 4.489, 14.731], [6.134, 4.699, 22.8], [2.608, 7.477, 20.367], [6.118, 0.268, 18.943], [4.386, 7.181, 24.558], [2.633, 7.229, 22.605], [9.645, 7.232, 22.606], [4.708, 2.892, 19.889], [7.883, 5.814, 23.087], [0.911, 8.706, 20.689], [2.631, 4.702, 22.803], [7.884, 0.564, 23.092], [4.387, 9.622, 24.616], [7.883, 9.624, 24.617], [0.887, 9.628, 24.622], [8.07, 4.74, 19.485], [1.465, 8.294, 14.117], [3.084, 3.452, 16.602], [10.123, 9.765, 13.243], [2.78, 0.941, 18.799], [6.432, 5.967, 18.933], [10.324, 6.265, 13.808], [7.89, 0.254, 13.677], [5.09, 1.502, 14.993], [6.426, 9.694, 15.296], [1.521, 7.827, 16.49], [6.817, 6.114, 15.686], [2.76, 1.012, 15.477], [3.52, 8.003, 12.642], [1.055, 10.358, 16.925], [9.173, 2.62, 16.283], [7.962, 0.485, 16.745], [4.276, 4.682, 18.373], [7.919, 6.04, 21.053], [2.453, 8.848, 18.767]]}, "run_times": ["melt and quench of 2 cells with the learned potential PET-MAD, 64 runs (163 atoms): 2,123 to 6,211 s each on 4 vCPUs (AMD EPYC, Intel Xeon).", "r²SCAN relaxation, 128 runs (163 atoms): 343 to 2,501 s each on 16 vCPUs (AMD EPYC, Intel Xeon).", "HSE06 single point, 4 runs (163 atoms): 776 to 2,224 s each on 16 vCPUs (AMD EPYC, Intel Xeon)."]}